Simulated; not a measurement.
{"kind": "a ferroelectric domain wall's energy and its barrier to moving", "material": "HfO₂", "phase": "the polar orthorhombic phase (Pca2₁), with its long axis a, its polar and spacer layers of oxygen stacked along b, and its polar axis c. Its non-polar parent is taken as the cubic fluorite", "condition": "a bulk crystal strained across its polar axis, by +1% in both directions, with c relaxed, as in a film", "wall": "180° wall on (010), with the tetragonal pattern reversed and the polar layers in register, which is locally Pbca", "domains": "B is A under the operation (a,b,−c) about a cation's site of the cubic fluorite. The tetragonal pattern is the oxygen columns' alternating shift along a.", "route": "As the wall moves, the threefold oxygens pass through the cations' plane, into the next tetrahedron along c. A layer that is half switched shears towards the monoclinic phase, and isn't counted as a form of this wall.", "method": "Plane-wave PAW DFT at 0 K, with no applied field and no zero-point energy, in our DFT code, whose builds are named with the runs below. The main method is r²SCAN+rVV10, on whose forces the structures were relaxed. The periodic cell has 132 sites and two walls, and is 56 Å long. Its first two vectors are the single domain's, and its third was free, under that domain's own stress, so that the energies are enthalpies. The two domains were joined at a plane and relaxed, from 1 start. The learned potential PET-MAD then relaxed 15 shaken or shifted copies of one wall, and found no other low form that passed our tests, which bar a sheared one. The step is a climbing elastic band of 9 images, on which one wall moves by 5.07 Å to its next like place, everywhere at once. PET-MAD relaxed 4 starting paths, and DFT 2 of them, with steps that the potential proposed. The barrier counts from the wall's own form, and a band can pass a monoclinic layer that lies lower than its images show. For those starts and steps, a rough term for long-range electric fields was added to the potential. All that was done again in r²SCAN and PBEsol, each from its own relaxed crystal. The values in LDA and HSE06 are single points on the main method's structures, stretched to each one's own lattice, which tend to agree better than separate relaxations would. Our DFT code's energies are on a 4×4×1 k-mesh through Γ, where the relaxations had it shifted, at a cutoff of 540 eV (510 in HSE06). Its search for lower electronic states was on for each of those points, which were closed shells, without spin. A real wall moves far more easily, by small nuclei and with the help of heat.", "numerical_checks": "In a few early wurtzites and PbTiO₃, VASP's wall energies and barriers on the same structures lay within 3% of these. In 19 walls a search three times as wide changed no energy by over 0.1%, and lowered no barrier by over 3.4 mJ/m² (7%). In short cells of 17 wurtzites and PbTiO₃ the RPA's wall energies lay 3 to 14% over r²SCAN's, and its barriers within 9%. In AgI, CuI and CuBr its energies were 25 to 290% higher, and its barriers up to 41%. In nine fluorites its energies lay within 3%, but for the Pbca wall's, which were about 10 mJ/m² (35 to 71%) lower, and its barriers were up to 54% higher. In longer cells GaN's values moved by under 1%, and the energy and barrier of PbTiO₃'s 90° wall by 1.5 and 11%.", "series": ["The 180° wall on (010), with the tetragonal pattern reversed and the polar layers in register, which is locally Pbca, moving so that the threefold oxygens pass through the cations' plane, into the next tetrahedron along c, in bulk HfO₂ that is strained across its polar axis, changing the biaxial strain"], "lab_check": "No measured wall energy, barrier or binding energy was found for HfO₂ or ZrO₂, so these values are unchecked. Of the first twelve 180° walls calculated in Hf₀.₅Zr₀.₅O₂, the main method's lowest is the one that is locally Pbca, which is the one that has been imaged (PMC8814215). That is a weak test, since earlier calculations agree. A preprint's line scans find more La at two of HfO₂'s walls than in the domains (arXiv:2603.15041), and our mark, set beforehand, was that La paired with a vacancy binds by over 0.05 eV at more than half of the walls. It does so at four of the six that were calculated, one of them by only 0.07 eV, and the other two give no binding, since the vacancy hops. That too is weak, as it tests only a sign, and our rule for telling a hop was settled after those runs.", "wall_energy_mJ_per_m2": {"r²SCAN+rVV10": -16.9, "r²SCAN": -3.2, "PBEsol": -11.7, "LDA": -22.4, "HSE06": 3.3}, "barrier_to_one_step_mJ_per_m2": {"r²SCAN+rVV10": 248.1, "r²SCAN": 257.1, "PBEsol": 238.0, "LDA": 253.2, "HSE06": 280.3}, "agreement": "The methods disagree on the sign of the wall's energy, and span 115% of the largest value. The methods agree on the sign of the barrier, and span 15% of the largest value.", "frame": "The wall lies in the xy plane, with the domain A above it and B below, and a step moves it upwards, so that B grows. From the non-polar parent, A's cations are shifted against its anions towards +x, and B's towards −x, and at a 90° wall both towards +z as well. A row is a line of atoms along x.", "in_r²SCAN+rVV10": {"single_domain": {"lattice_Å": {"a": 5.284, "b": 5.068, "c": 5.013}, "tensile_stress_GPa": {"a": 4.7, "b": 4.8, "c": 0.0}, "change_of_polarisation_as_the_wall_passes_by_Berry_phases_µC_per_cm2": 138.1}, "expansion_across_the_wall_pm": -3, "offset_of_A's_cation_lattice_from_B's_along_x_and_y_pm": [-9, 0], "rows_across_the_wall": {"columns": "element, height above the wall (Å), shift along x (Å) from the middle of its four cations in the cubic parent", "rows": ["O -7.6 0.561", "O -7.6 0.563", "O -5.1 -0.002", "O -5.1 -0.003", "O -2.5 0.590", "O -2.5 0.601", "O 0.0 0.014", "O 0.0 -0.014", "O 2.5 -0.601", "O 2.5 -0.590", "O 5.1 0.003", "O 5.1 0.002", "O 7.6 -0.562", "O 7.6 -0.561"]}, "bonds_and_charges": {"about": "An ion's neighbours are the counter-ions within 1.27 times the mean of its three shortest bonds.", "in_a_domain": {"O": {"least_and_most_Bader_charge": [-1.37, -1.36]}, "Hf": {"ions_by_number_of_neighbours": {"7": 4}, "shortest_mean_longest_bond_Å": [2.038, 2.153, 2.257], "least_and_most_Bader_charge": [2.74, 2.74]}}, "within_2.9_Å_of_the_wall": {"O": {"least_and_most_Bader_charge": [-1.37, -1.36]}, "Hf": {"ions_by_number_of_neighbours": {"7": 4}, "shortest_mean_longest_bond_Å": [2.04, 2.151, 2.217], "least_and_most_Bader_charge": [2.73, 2.74]}}, "the_same_at_the_top_of_the_step": {"Hf": {"ions_by_number_of_neighbours": {"6": 2, "7": 4}, "shortest_mean_longest_bond_Å": [2.016, 2.142, 2.225], "least_and_most_Bader_charge": [2.72, 2.74]}, "O": {"least_and_most_Bader_charge": [-1.38, -1.36]}}}, "step": {"wall's_area_in_the_cell_Å2": 26.5, "images'_energies_meV": [0, 9, 81, 288, 409, 43, 410, 278, 72, 9, 0], "share_of_the_step's_dipole_by_formal_charges": [0.0, 0.01, 0.05, 0.16, 0.28, 0.5, 0.72, 0.85, 0.95, 0.99, 1.0], "furthest_move": "O, by 1.22 Å", "order": "The cell's 2 moving rows go partly out of step."}}, "in_r²SCAN": {"lattice_Å": {"a": 5.299, "b": 5.08, "c": 5.03}, "tensile_stress_GPa": {"a": 4.4, "b": 4.7, "c": 0.0}, "change_of_polarisation_as_the_wall_passes_by_Berry_phases_µC_per_cm2": 141.5}, "in_PBEsol": {"lattice_Å": {"a": 5.28, "b": 5.068, "c": 5.011}, "tensile_stress_GPa": {"a": 4.4, "b": 4.6, "c": 0.0}, "change_of_polarisation_as_the_wall_passes_by_Berry_phases_µC_per_cm2": 137.5}, "band_edges": {"about": "On the k-mesh, with the potentials lined up in the middles of the domains.", "r²SCAN+rVV10": {"gap_of_a_single_domain_eV": 4.974, "gap_of_the_cell_with_walls_eV": 4.866, "shifts_of_its_valence_and_conduction_edges_eV": [-0.01, -0.11]}, "HSE06": {"gap_of_a_single_domain_eV": 6.104, "gap_of_the_cell_with_walls_eV": 5.994, "shifts_of_its_valence_and_conduction_edges_eV": [-0.01, -0.12]}}, "structure_in_r²SCAN+rVV10": {"about": "The atoms within 5.5 Å of the plane where the domains were joined, in Å.", "cell": [[5.013, 0.0, 0.0], [0.0, 5.284, 0.0], [0.0, 0.0, 55.683]], "atoms": ["O 1.298 1.414 -4.859", "O 3.805 1.227 -4.859", "O 1.298 4.058 -5.253", "O 3.804 3.867 -5.253", "Hf 0.049 2.816 -3.876", "Hf 2.556 -0.175 -3.876", "O -0.627 1.961 -2.144", "O 1.879 0.681 -2.144", "O -0.616 4.601 -2.904", "O 1.890 3.323 -2.904", "Hf 0.023 0.181 -1.170", "Hf 2.529 2.461 -1.169", "O 1.270 1.379 0.217", "O 3.777 1.262 0.217", "O 1.242 3.904 -0.220", "O 3.748 4.021 -0.220", "Hf -0.017 2.823 1.166", "Hf 2.490 -0.181 1.166", "O 0.623 1.960 2.900", "O 3.129 0.682 2.900", "O 0.633 4.603 2.140", "O 3.140 3.322 2.140", "Hf -0.043 0.175 3.873", "Hf 2.463 2.467 3.872", "O 1.215 1.225 5.250", "O 3.722 1.417 5.249", "O 1.214 3.869 4.855", "O 3.721 4.056 4.855"]}, "run_times": ["r²SCAN+rVV10 relaxation of the unit cell in our DFT code, with starts or steps proposed by the learned potential PET-MAD, and its Berry phases, 2 runs (12 atoms): 72 to 73 s each on 8 vCPUs (AMD EPYC).", "r²SCAN+rVV10 relaxations and elastic bands of a clean wall in our DFT code, with starts or steps proposed by the learned potential PET-MAD and a rough term for long-range fields (132 atoms): 8,073 s on 16 vCPUs (AMD EPYC).", "r²SCAN+rVV10 single points in our DFT code, with a search for lower electronic states (132 atoms): 1,207 s on 16 vCPUs (AMD EPYC).", "LDA relaxation of the unit cell in our DFT code, with starts or steps proposed by the learned potential PET-MAD, and its Berry phases, 2 runs (12 atoms): 55 to 124 s each on 8 vCPUs (AMD EPYC).", "LDA single points in our DFT code, with a search for lower electronic states (132 atoms): 361 s on 16 vCPUs (AMD EPYC).", "HSE06 relaxation of the unit cell in our DFT code, with starts or steps proposed by the learned potential PET-MAD, 2 runs (12 atoms): 63 to 126 s each on 8 vCPUs (AMD EPYC).", "HSE06 single points in our DFT code, with a search for lower electronic states (132 atoms): 168 s on one H200.", "r²SCAN relaxation of the unit cell in our DFT code, with starts or steps proposed by the learned potential PET-MAD, and its Berry phases, 2 runs (12 atoms): 61 to 86 s each on 8 vCPUs (AMD EPYC).", "r²SCAN relaxations and elastic bands of a clean wall in our DFT code, with starts or steps proposed by the learned potential PET-MAD and a rough term for long-range fields (132 atoms): 8,664 s on 16 vCPUs (AMD EPYC).", "r²SCAN single points in our DFT code, with a search for lower electronic states (132 atoms): 1,549 s on 16 vCPUs (AMD EPYC).", "PBEsol relaxation of the unit cell in our DFT code, with starts or steps proposed by the learned potential PET-MAD, and its Berry phases, 2 runs (12 atoms): 63 to 69 s each on 8 vCPUs (AMD EPYC).", "PBEsol relaxations and elastic bands of a clean wall in our DFT code, with starts or steps proposed by the learned potential PET-MAD and a rough term for long-range fields (132 atoms): 7,766 s on 16 vCPUs (AMD EPYC).", "PBEsol single points in our DFT code, with a search for lower electronic states (132 atoms): 387 s on 16 vCPUs (AMD EPYC)."]}